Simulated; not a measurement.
{"formula": "K2Nd2IrO7", "space_group": "R-3c", "property": "relaxed structure and formation energy", "method": {"name": "r²SCAN", "program": "our DFT code", "known_error": "On compounds of trivalent lanthanides with 4f in the core in our tests, it missed measured volumes by 1.5% and five formation enthalpies by 0.1 eV per atom on average. Its competing phases and elements may have used any of our builds. Put on one zero, their energies agreed within 0.13 meV per atom in nine of ten, but about one magnetic run in fifty ended in another state."}, "notes": ["A learned potential took the relaxation's first steps, and DFT finished it. No distortion of lower symmetry was looked for, except any that an order of spins or orbitals brings, so the crystal may be unstable against one.", "The values with spin–orbit coupling rest on a further run, with no atom moved and the spins started along c. All the others leave it out.", "The hull is built from a list of measured and predicted phases of these elements, in the same method. Most of those were relaxed by a learned potential and then loosely by DFT, which in a few left the potential's cell as it was.", "A label such as O1 counts that element's sites, in the structure's order.", "The formation energy is relative to bcc K, double hcp Nd, fcc Ir and O₂ molecules.", "Our list of phases has no other structure of this formula, so none was compared.", "Nd is calculated as trivalent, with its 4f electrons held in the core, so their moment and levels are left out. Its PAW file is pslibrary's, regenerated with an added f projector that was set by agreement with VASP.", "Holding 4f in the core leaves false steps in formation energy from one lanthanide to the next. In our tests against measurement, and relative to La₂O₃, the sesquioxides in plain r²SCAN are bound too weakly by 0.4 eV for each Pr, 0.25 for Nd and 0.1 for Sm, and too strongly by up to 0.1 for Tb to Er and 0.2 for Tm. Gd's and Lu's, with 4f in the valence, are 0.15 and 0.2 too weak on that scale. The steps are smaller in alloys. The energy above the hull mostly cancels these steps. A frozen 4f shell overstates the lanthanides' contraction. In our r²SCAN tests against measured cells, insulators' volumes were typically 2% too large with Pr or Nd and 1 to 2% too small with Dy to Tm, against 0.5% too large with Y, La or Lu.", "Its gap is called direct or indirect in the zone of the magnetic cell, which is twice as large as the crystal's primitive cell and folds its bands.", "With spin–orbit coupling a gap in r²SCAN is usually too narrow, so it needn't be nearer the real one than the gap without.", "Its values with spin–orbit coupling are our DFT code's without it, plus the changes that VASP finds in r²SCAN, since our DFT code can't add it with our PAW files that hold 4f electrons in the core.", "The magnetic orders were compared without spin–orbit coupling, which is strong on Ir, and can change which is lowest.", "r²SCAN can choose the wrong magnetic order, or give one to a crystal that really has none."], "caution": "Some of these results are doubtful; see the notes after them.", "values": {"formation_energy_eV_per_atom": -2.292, "energy_above_hull_meV_per_atom": 0, "band_gap_eV": 1.01, "gap_is_direct": false, "least_direct_gap_eV": 1.03, "density_g_per_cm3": 6.29, "volume_Å3_per_atom": 14.75, "magnetic_order_without_4f_moments": "antiferromagnetic", "kind_of_order_is_decided_in_this_method": true, "net_moment_without_4f_moments_μB_per_formula_unit": 0.0, "formation_energy_with_spin_orbit_eV_per_atom": -2.287, "band_gap_with_spin_orbit_eV": 0.9, "dimensions_of_bonding": 3, "is_polar": false, "nearest_neighbours_Å": {"Ir–O": 1.93, "Nd–O": 2.25, "K–O": 2.67}, "neighbours": {"K": "9 O (3 at 2.67, 3 at 2.80 and 3 at 3.28 Å) and 3 K at 3.28 Å", "Nd": "7 O (1 at 2.25, 3 at 2.41 and 3 at 2.64 Å) [3 more O at 3.27 Å]", "Ir": "6 O at 1.93 Å [IrO₆ octahedron, angles 86 to 94°]", "O1": "2 Nd at 2.25 Å (180° apart) and 6 K at 3.28 Å", "O2": "1 Ir at 1.93 Å, 2 Nd at 2.41 and 2.64 Å and 2 K at 2.67 and 2.80 Å"}, "shortest_distances_of_other_pairs_Å": {"K–Ir": 3.32, "Nd–Ir": 3.4, "Nd–Nd": 3.76, "K–Nd": 3.9}, "lowest_mixture_of_other_formulas": [{"formula": "K3IrO5", "space_group": "C2/m", "share_of_atoms": 0.375, "formation_energy_eV_per_atom": -1.322, "structure_is_from": "our own calculations"}, {"formula": "Nd3IrO7", "space_group": "P2_1/c", "share_of_atoms": 0.306, "formation_energy_eV_per_atom": -2.813, "structure_is_from": "the Materials Project"}, {"formula": "Nd2O3", "space_group": "Ia-3", "share_of_atoms": 0.208, "formation_energy_eV_per_atom": -3.616, "structure_is_from": "the Materials Project"}, {"formula": "K3IrO4", "space_group": "I4/mmm", "share_of_atoms": 0.111, "formation_energy_eV_per_atom": -1.39, "structure_is_from": "Alexandria"}], "energy_above_that_mixture_meV_per_atom": -29}, "structure": {"cell": {"a": 5.67, "c": 38.152}, "sites": [["K", "12c", 0, 0, 0.0869], ["Nd", "12c", 0, 0, 0.191], ["Ir", "6b", 0, 0, 0], ["O", "6a", 0, 0, 0.25], ["O", "36f", 0.0135, 0.4306, 0.1939]], "relaxed_in": "r²SCAN", "before_relaxation": {"source": "a calculated one from the Materials Project", "space_group": "R-3c", "cell": {"a": 5.772, "c": 38.269}, "sites": [["K", "12c", 0, 0, 0.0871], ["Nd", "12c", 0, 0, 0.1908], ["Ir", "6b", 0, 0, 0], ["O", "6a", 0, 0, 0.25], ["O", "36f", 0.0157, 0.4225, 0.1939]]}}, "notes_on_the_results": {"notes": ["Through its 7 O, Nd shares edges with 3 Nd and 3 Ir, and a corner with 1 Nd. Through its 6 O, Ir shares edges with 6 Nd. That count leaves out K.", "The relaxed crystal is itself among the listed phases, one from the Materials Project, and the Materials Project or the COD lists a sample in its space group.", "In VASP's r²SCAN, the gap with spin–orbit coupling is 0.91 eV, against 1.02 eV without it. Its band edges weren't searched for again with spin–orbit coupling, so its gap with that may be too wide.", "Without a U, the gap in r²SCAN of a compound with moments on an open d shell can be several times too narrow."]}, "run_times": {"relaxation_and_ground_state": ["The learned potential PET-OMat, first guess at the structure, which DFT may not use (24 atoms): 8 s on 4 vCPUs (Intel Xeon).", "Our DFT code, r²SCAN single point, 4 runs (24 atoms): from 11 s (50 k-points, light settings) to 18 s (64 k-points, spin-polarised, light settings) on 4 vCPUs (AMD EPYC), summing to 59 s.", "Our DFT code, r²SCAN single point, 10 runs (spin-polarised): from 8 s (24 atoms, 50 k-points, light settings) to 70 s (48 atoms, 64 k-points, light settings) on 16 vCPUs (AMD EPYC), summing to 3.9 min.", "Our DFT code, r²SCAN relaxation (24 atoms, 50 k-points, spin-polarised, 6 steps): 15 s on 16 vCPUs (AMD EPYC).", "Our DFT code, r²SCAN single point with band energies, 2 runs (48 atoms, 72 k-points, spin-polarised): 73 s (bands at 40 k-points) and 88 s (bands at 44 k-points) on 16 vCPUs (AMD EPYC)."]}}